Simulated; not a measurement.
{"formula": "YAuTe2", "space_group": "Cm", "property": "band gap", "method": {"name": "HSE06, without phonons or spin–orbit coupling, but for the values that name the coupling", "program": "dft", "known_error": "In our tests on 27 semiconductors to which it gave under 1 eV, HSE06 missed the measured gap by 0.2 eV on average."}, "notes": ["The change that spin–orbit coupling makes to the gap is from HSE06 made self-consistent with it.", "In our tests on 16 gaps under 4 eV, HSE06 with the coupling was 0.2 eV narrower than measured on average, and it can be 1 eV narrower in an ionic crystal.", "Coordinates of k are in the reciprocal axes of the conventional cell.", "The remaining notes are on the crystal's structure and ground state.", "The ground state's two gaps alone don't show whether spin–orbit coupling has inverted the bands."], "values": {"band_gap_eV": 0.6, "gap_type": "indirect", "valence_top_at": "Γ", "conduction_bottom_at": "zone-boundary point k = (1, 0, 0)", "least_direct_gap_eV": 0.84, "least_direct_gap_at": "Γ", "band_gap_with_spin_orbit_eV": 0.46, "least_direct_gap_with_spin_orbit_eV": 0.69}, "structure": {"cell": {"a": 15.996, "b": 4.268, "c": 7.749, "beta": 115.49}, "sites": [["Y", "2a", 0, 0, 0], ["Y", "2a", 0.2608, 0, 0.3133], ["Au", "2a", 0.3444, 0, 0.7452], ["Au", "2a", 0.6097, 0, 0.3133], ["Te", "2a", 0.1514, 0, 0.5552], ["Te", "2a", 0.4039, 0, 0.1285], ["Te", "2a", 0.6488, 0, -0.0013], ["Te", "2a", 0.9035, 0, 0.5716]], "relaxed_in": "r²SCAN+rVV10", "starting_structure": "a calculated one from the Alexandria database"}, "ground_state": {"method": "r²SCAN+rVV10", "program": "dft", "energy_above_hull_meV_per_atom": 43, "band_gap_eV": 0.31, "band_gap_with_spin_orbit_eV": 0.2, "magnetic_order": "none"}, "run_times": {"this_property": ["HSE06 single point with band energies, 3 runs (8 atoms, bands at 4 k-points): from 27 s (36 k-points) to 39 s (80 k-points) on 16 vCPUs, summing to 1.7 min.", "HSE06+SOC single point with band energies, 3 runs (8 atoms, 48 k-points): from 2.0 min (bands at 1 k-point) to 3.6 min (bands at 14 k-points) on 32 vCPUs (AMD EPYC), summing to 8.9 min.", "Together these used 5.2 vCPU-hours."]}}